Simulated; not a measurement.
{"formula": "Tl2MoBr6", "space_group": "I4/m", "property": "orbital make-up of the electronic states", "method": {"name": "r²SCAN+U+rVV10 (U = 2.7 eV on Mo), with Löwdin's projections of the states", "program": "our DFT code", "known_error": "In our tests on eleven compounds of Cr to Ni, VASP's U, which acts on other orbitals than our DFT code's, gave the d states 1 to 9 points more of the valence edge, in one made the lowest empty state another band's, and moved the d states' centre up by up to 0.4 eV and the anion's p down by up to 0.6 in the five where those were compared, while another choice of orbitals often changes a share by 10 to 60% of itself."}, "notes": ["Our DFT code projects the states on free atoms' orbitals, made orthogonal by Löwdin's method, and our own script averages over energy, so counts and shares are approximate.", "A shell's centre is the mean energy of the middle 80% of its filled states, over all its element's atoms, and its marks are the means around their 10% and 90% points. Its count includes its share of the bonds, so a formally empty shell has one too.", "Energies are from the valence-band top, and states are counted down to −17 eV. A shell may have gaps between its marks, so its centre is a mean and needn't be a level. Weight in a distant band can pull a mark far out, and the centre too.", "The U lowers the filled states of the shell that it acts on and raises the empty ones, so these figures depend on its size.", "The shares of the highest filled and the lowest empty state are means over any states that are degenerate with them. Those within 0.3 eV can differ, since a flatter band nearby can outweigh that state.", "The rest of the states lies in shells that aren't named, such as most elements' outer s, or in no orbital, as between the atoms. Most metals' empty p shells aren't projected on, so their neighbours' counts and shares take in part of that weight.", "These states are calculated without spin–orbit coupling, which would split Br 4p and Tl 6p.", "The remaining notes are on the crystal's structure and ground state.", "r²SCAN+U+rVV10 can choose the wrong magnetic order, or give one to a crystal that really has none.", "With a U, an order of the d orbitals can distort a crystal far more than it really does."], "caution": "The crystal's structure or ground state is in some doubt; see the notes after the results.", "structure": {"cell": {"a": 6.995, "c": 11.126}, "sites": [["Tl", "4d", 0, 0.5, 0.25], ["Mo", "2a", 0, 0, 0], ["Br", "4e", 0, 0, 0.2339], ["Br", "8h", 0.1993, 0.3019, 0]], "relaxed_in": "r²SCAN+U+rVV10 (U = 2.7 eV on Mo)", "starting_structure": "a calculated one, made by putting other elements into a structure from the Materials Project or the Crystallography Open Database and relaxing it with the learned potential PET-OMat"}, "values": {"filled_shells": {"Tl 6s": {"electrons_per_atom": 2.0, "centre_eV": -3.47, "lower_mark_eV": -4.8, "upper_mark_eV": -0.6}, "Tl 6p": {"electrons_per_atom": 0.8, "centre_eV": null, "lower_mark_eV": null, "upper_mark_eV": -0.9}, "Mo 4d": {"electrons_per_atom": 4.6, "centre_eV": -3.16, "lower_mark_eV": null, "upper_mark_eV": -0.8}, "Br 4p": {"electrons_per_atom": 5.3, "centre_eV": -1.92, "lower_mark_eV": -3.9, "upper_mark_eV": -0.6}}, "shares_within_0.3_eV_of_the_valence_band_top_percent": {"Br 4p": 64, "Mo 4d": 18, "Tl 6s": 14, "Tl 6p": 2, "the rest": 1}, "shares_within_0.3_eV_of_the_conduction_band_bottom_percent": {"Mo 4d": 65, "Br 4p": 30, "Tl 6p": 3, "Tl 6s": 1, "the rest": 1}, "shares_of_the_highest_filled_state_percent": {"Br 4p": 63, "Tl 6s": 19, "Mo 4d": 17, "the rest": 1}, "shares_of_the_lowest_empty_state_percent": {"Mo 4d": 72, "Br 4p": 22, "Tl 6p": 3, "Tl 6s": 1, "the rest": 1}}, "ground_state": {"method": "r²SCAN+U+rVV10", "program": "our DFT code", "energy_above_hull_meV_per_atom": 19, "magnetic_order": "antiferromagnetic"}, "notes_on_the_results": {"notes": ["Part of Tl 6p lies far down, among the s bands, which pull its lower mark down to −14.4 eV, and can pull its centre too, which comes out at −4.43 eV, so neither is given as a value.", "Part of Mo 4d lies far down, among the s bands, which pull its lower mark down to −6.7 eV, so that isn't given as a value.", "The remaining notes are on the crystal's structure and ground state.", "The crystal's relaxation began in space group Fm-3m with 9 atoms in the primitive cell, and didn't keep that symmetry.", "The electrons with a U may settle in several states, and this is the lowest that a search found in this cell.", "The gap in r²SCAN+U+rVV10 may be too narrow, but a U on Mo or W can also open a gap in a crystal that is really a metal."]}, "run_times": {"this_property": ["Our DFT code, r²SCAN+U+rVV10 single point with density of states (18 atoms, 75 k-points, 320-point k-mesh for the density of states, spin-polarised): 2.6 min on 16 vCPUs (Intel Xeon)."]}}